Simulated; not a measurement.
{"formula": "Ba3Eu2Si2N6", "space_group": "C2/c", "property": "band gap", "method": {"name": "HSE06, without phonons or spin–orbit coupling", "program": "our DFT code", "known_error": "In our tests on three rock-salt chalcogenides of divalent europium, HSE06's gap was 1 to 1.5 eV narrower than the measured one, and we have no test on its other compounds."}, "notes": ["The least direct gap is taken within one spin.", "With divalent europium this gap depends on the code: VASP's is usually about 0.3 eV narrower than our DFT code's.", "HSE06 with spin–orbit coupling isn't set up here for magnets.", "Coordinates of k are in the reciprocal axes of the conventional cell.", "The remaining notes are on the crystal's structure and ground state.", "r²SCAN can make the volume of a compound of divalent Eu 5% too small.", "r²SCAN puts europium's filled 4f states too high, so the real gap may be much wider than r²SCAN's.", "r²SCAN can choose the wrong magnetic order, or give one to a crystal that really has none."], "structure": {"cell": {"a": 10.162, "b": 6.914, "c": 13.482, "beta": 101.71}, "sites": [["Ba", "4e", 0, 0.0962, 0.25], ["Ba", "8f", 0.0622, 0.2346, 0.9945], ["Eu", "8f", 0.1544, 0.4372, 0.7149], ["Si", "8f", 0.222, 0.3526, 0.4229], ["N", "8f", 0.0655, 0.4511, 0.3721], ["N", "8f", 0.1633, 0.0964, 0.654], ["N", "8f", 0.2135, 0.0939, 0.4454]], "relaxed_in": "r²SCAN", "starting_structure": "a guess, made by putting other elements into another crystal's structure, and relaxing or resizing it with learned potentials"}, "values": {"band_gap_eV": 1.12, "gap_type": "indirect, but nearly direct", "valence_top_at": "zone-boundary point k = (1, 0, 0)", "conduction_bottom_at": "Γ", "least_direct_gap_eV": 1.13, "least_direct_gap_at": "Γ", "band_gap_with_spin_orbit_eV": null}, "ground_state": {"method": "r²SCAN", "program": "our DFT code", "energy_above_hull_meV_per_atom": 16, "band_gap_eV": 0.1, "magnetic_order": "ferromagnetic"}, "notes_on_the_results": {"notes": ["Both edges belong to the majority spin."]}, "run_times": {"this_property": ["Our DFT code, HSE06 single point with band energies (26 atoms, 18 k-points, bands at 5 k-points, spin-polarised): 2.4 min on 16 vCPUs (Intel Xeon)."]}}